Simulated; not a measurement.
{"formula": "Mg4RhIn3", "space_group": "P4/mmm", "property": "electric field gradients and quadrupole couplings", "method": {"name": "r²SCAN", "program": "dft", "known_error": "In our tests on 74 crystals, 83 quadrupole couplings of various elements lay typically 10% from the measured ones, and within 25% four times in five, though small ones can be far off."}, "notes": ["The gradients are for atoms at rest. Vzz is the tensor's principal value of largest size. A coupling is the size of eQVzz/h, for the isotope's tabulated quadrupole moment Q (Stone, IAEA, INDC(NDS)-0833, 2021). A site's number counts its element's sites in the structure's order.", "Spin–orbit coupling is left out, which can move the gradients at and beside In. In our tests it moved some heavy elements' by next to nothing, and Bi's in Bi₂Se₃ by over half."], "caution": "Some of these results are doubtful; see the notes after them.", "structure": {"cell": {"a": 3.22, "c": 15.809}, "sites": [["Mg", "2g", 0, 0, 0.0899], ["Mg", "2g", 0, 0, 0.3615], ["Rh", "1c", 0.5, 0.5, 0], ["In", "1d", 0.5, 0.5, 0.5], ["In", "2h", 0.5, 0.5, 0.2258]], "relaxed_in": "r²SCAN", "starting_structure": "a calculated one from the Alexandria database"}, "values": {"sites": {"Mg1": {"Vzz_1e21_V_per_m2": 0.71, "asymmetry": 0.0, "isotope": "25Mg", "quadrupole_coupling_size_MHz": 3.4, "highest_NQR_line_MHz": 1.02}, "Mg2": {"Vzz_1e21_V_per_m2": 0.23, "asymmetry": 0.0, "isotope": "25Mg", "quadrupole_coupling_size_MHz": 1.12, "highest_NQR_line_MHz": 0.337}, "Rh": {"Vzz_1e21_V_per_m2": 6.68, "asymmetry": 0.0}, "In1": {"Vzz_1e21_V_per_m2": -2.92, "asymmetry": 0.0, "Vzz_axis": "along c", "isotope": "115In", "quadrupole_coupling_size_MHz": 54.5, "highest_NQR_line_MHz": 9.08}, "In2": {"Vzz_1e21_V_per_m2": -1.69, "asymmetry": 0.0, "Vzz_axis": "along c", "isotope": "115In", "quadrupole_coupling_size_MHz": 31.5, "highest_NQR_line_MHz": 5.25}}}, "ground_state": {"method": "r²SCAN", "program": "dft", "energy_above_hull_meV_per_atom": 39, "magnetic_order": "none"}, "notes_on_the_results": {"notes": ["At In2, a coarser mesh of k-points changes the gradient by 13%.", "By Löwdin's projections, In1's p orbital along the axis of Vzz holds 1.11 electrons, and the two across it 0.83 each on average; In2's p orbital along the axis of Vzz holds 1.08 electrons, and the two across it 0.84 each on average. These counts move charge from anions to cations, so they compare only between sites with like neighbours, and to about 0.03 electron. In our tests such counts followed large changes of a gradient, but not always those of about 10%.", "At Mg1, Mg2 and Rh, a coarser mesh of k-points may change the gradient by up to a quarter, or by 0.04 × 10²¹ V/m² where it is small."]}, "run_times": {"this_property": ["r²SCAN single point with electric field gradients (8 atoms, 2,592 k-points): 12 s on 16 vCPUs (AMD EPYC).", "r²SCAN single point with electric field gradients (8 atoms, 1,176 k-points): 19 s on 4 vCPUs (AMD EPYC).", "r²SCAN single point (8 atoms, 512 k-points): 14 s on 4 vCPUs (AMD EPYC).", "Together these used 5.4 vCPU-minutes."]}}